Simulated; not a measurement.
{"formula": "Mg6AuIn2", "space_group": "P-62m", "property": "orbital make-up of the electronic states", "method": {"name": "r²SCAN, with Löwdin's projections of the states", "program": "our DFT code", "known_error": "In our tests on 61 crystals, our DFT code and VASP agreed within 0.05 eV on a centre and 1 point on a share nine times in ten, but another choice of orbitals often changes a share by 10 to 60% of itself, and typically moves a centre by 0.1 eV, or by 0.3 for an early metal's d and 0.7 for a metal's p."}, "notes": ["Our DFT code projects the states on free atoms' orbitals, made orthogonal by Löwdin's method, and our own script averages over energy, so counts and shares are approximate.", "A shell's centre is the mean energy of the middle 80% of its filled states, over all its element's atoms, and its marks are the means around their 10% and 90% points. Its count includes its share of the bonds, so a formally empty shell has one too.", "Energies are from the Fermi level, and states are counted down to −12 eV, or −17 for In 5s and In 5p. A shell may have gaps between its marks, so its centre is a mean and needn't be a level. Weight in a distant band can pull a mark far out, and the centre too.", "Densities of states are of both spins, and are converged to about 5%, except beside narrow peaks and in dips. Those at the Fermi level are averaged over about 0.1 eV, so beside a steep edge they take in its tail.", "These states are calculated without spin–orbit coupling, which would split Au 5d and In 5p."], "caution": "Some of these results are doubtful; see the notes after them.", "structure": {"cell": {"a": 8.06, "c": 3.438}, "sites": [["Mg", "3f", 0.3663, 0, 0], ["Mg", "3g", 0.7362, 0, 0.5], ["Au", "1a", 0, 0, 0], ["In", "2d", "1/3", "2/3", 0.5]], "relaxed_in": "r²SCAN", "starting_structure": "a calculated one from the Alexandria database"}, "values": {"filled_shells": {"Au 5d": {"electrons_per_atom": 9.8, "centre_eV": -5.39, "lower_mark_eV": -5.8, "upper_mark_eV": -4.6}, "In 5s": {"electrons_per_atom": 1.6, "centre_eV": -5.62, "lower_mark_eV": -7.9, "upper_mark_eV": -1.8}, "In 5p": {"electrons_per_atom": 3.4, "centre_eV": -2.53, "lower_mark_eV": -5.6, "upper_mark_eV": -0.5}}, "states_at_the_fermi_level_per_eV_per_atom": 0.37, "mean_states_per_eV_per_atom_in_ranges_from_the_fermi_level": {"−1.5 to 0 eV": 0.35, "−0.3 to 0 eV": 0.3, "0 to 0.3 eV": 0.37, "0 to 1.5 eV": 0.32}, "shares_at_the_fermi_level_percent": {"In 5p": 46, "In 5s": 3, "Au 5d": 1, "the rest": 50}, "states_at_the_fermi_level_per_eV_per_atom_of_its_element": {"Au 5d": 0.03, "In 5s": 0.044, "In 5p": 0.76}}, "ground_state": {"method": "r²SCAN", "program": "our DFT code", "energy_above_hull_meV_per_atom": 0, "magnetic_order": "none"}, "notes_on_the_results": {"notes": ["Within 1.5 eV of the Fermi level the density of states, per eV and atom and averaged over about 0.1 eV, is highest (0.41) at −1.25 eV. Within 1.5 eV of the Fermi level it is lowest (0.25) at +0.80 eV.", "The rest of the states lies in shells that aren't named, such as most elements' outer s, or in no orbital, as between the atoms. At the Fermi level it is so large that the named shells are a poor description. Most metals' empty p shells aren't projected on, so their neighbours' counts and shares take in part of that weight."]}, "run_times": {"this_property": ["Our DFT code, r²SCAN single point with density of states (9 atoms, 250 k-points, 1,900-point k-mesh for the density of states): 21 s on 16 vCPUs (AMD EPYC)."]}}